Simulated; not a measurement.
{"material": "amorphous Sb₁₉As₁₂Te₃₈Se₃₁", "nominal_atomic_percent": {"As": 12.0, "Sb": 19.0, "Se": 31.0, "Te": 38.0}, "how_its_cells_were_made": "A learned potential (a NEP) cooled 6 melts of about 100 atoms (starting temperature 1200 K) at 0.7 K/ps, under 0.3 GPa, and another, PET-MAD, annealed them. VASP, in r²SCAN+rVV10 without spin, then relaxed each glass's atoms and volume at 0 K. The melts were cooled under a load, which was chosen to bring six trial glasses near their measured densities. So fast a quench leaves more disorder than a real glass has, and the composition may really crystallise or unmix.", "cell": "Number 5 of 6. One cell's values scatter about the glass's.", "atoms_in_the_cell": {"As": 12, "Sb": 18, "Se": 30, "Te": 37}, "structure": {"method": "A learned potential's quench, last relaxed in r²SCAN+rVV10 by our DFT code.", "cubic_cell_side_angstrom": 14.609, "positions_angstrom": {"As": [[10.23, 2.96, 4.99], [7.91, 14.21, 5.08], [11.86, 9.31, 12.96], [1.84, 14.53, 12.79], [5.78, 10.97, 11.43], [11.03, 9.39, 6.93], [12.34, 8.71, 4.9], [9.15, 10.61, 5.89], [6.59, 13.06, 8.53], [7.22, 11.02, 2.74], [0.08, 6.6, 0.99], [0.39, 0.49, 1.56]], "Sb": [[5.96, 5.62, 7.64], [12.92, 13.01, 12.89], [2.55, 1.47, 6.55], [4.86, 7.34, 12.15], [0.22, 14.25, 9.4], [9.68, 4.01, 1.48], [1.16, 12.39, 5.75], [10.79, 5.39, 13.12], [9.36, 12.62, 11.1], [3.83, 13.33, 2.82], [8.38, 6.9, 4.7], [11.09, 0.51, 2.38], [8.36, 7.96, 0.32], [0.4, 10.18, 2.34], [3.9, 1.8, 14.56], [13.91, 6.33, 11.41], [6.74, 13.42, 14.58], [3.23, 5.53, 4.62]], "Se": [[9.6, 7.45, 7.06], [13.38, 4.66, 13.34], [5.66, 0.74, 1.56], [7.32, 4.6, 5.71], [5.08, 1.51, 5.28], [6.71, 8.13, 10.45], [6.3, 3.7, 9.4], [7.56, 0.33, 7.36], [14.37, 1.53, 7.48], [1.94, 13.36, 0.94], [4.95, 11.76, 0.96], [11.36, 6.72, 10.95], [0.88, 12.53, 11.84], [8.2, 11.29, 8.79], [12.3, 10.95, 0.03], [13.2, 10.85, 4.14], [3.72, 1.78, 9.23], [1.28, 14.6, 4.42], [2.92, 2.99, 2.05], [12.59, 0.36, 10.57], [13.15, 13.59, 1.76], [12.2, 1.6, 4.46], [8.15, 6.66, 12.76], [3.5, 4.75, 7.05], [8.67, 2.3, 3.21], [14.18, 8.63, 12.69], [0.04, 1.18, 13.76], [8.48, 12.89, 1.93], [0.62, 7.71, 3.1], [11.63, 2.43, 0.68]], "Te": [[0.7, 4.23, 4.69], [1.76, 1.94, 10.8], [5.14, 8.13, 2.64], [2.39, 4.52, 12.96], [11.12, 14.14, 8.36], [7.99, 10.96, 13.03], [3.04, 13.46, 7.57], [12.06, 4.74, 7.45], [11.93, 11.12, 10.91], [2.64, 6.54, 0.24], [11.13, 7.23, 0.71], [3.76, 9.88, 12.63], [4.98, 3.36, 3.59], [2.87, 6.19, 10.5], [3.13, 8.13, 8.16], [5.81, 8.41, 5.37], [10.94, 5.25, 3.83], [13.9, 8.62, 8.84], [6.31, 12.1, 5.03], [9.52, 9.72, 3.44], [10.29, 13.0, 5.53], [10.18, 14.29, 13.41], [9.69, 2.06, 11.89], [14.23, 7.52, 6.35], [7.85, 2.26, 14.0], [6.83, 6.08, 1.83], [5.58, 9.52, 8.49], [5.51, 3.71, 13.25], [8.57, 4.7, 10.06], [13.22, 12.47, 7.57], [10.24, 3.0, 8.61], [2.8, 10.67, 3.87], [4.71, 13.36, 11.87], [14.29, 3.78, 8.75], [14.24, 4.26, 2.11], [6.89, 0.01, 10.7], [1.5, 10.25, 8.98]]}}, "density": {"method": "The volume that VASP's r²SCAN+rVV10 gave after the learned potential's quench.", "known_error": "It was about 4% under the measured density in 32 chalcogenide glasses and films.", "g_per_cm3": 5.42}, "thermal_conductivity": {"method": "Calculated by the harmonic theory of Allen and Feldman, in r²SCAN+rVV10 without spin, by our plane-wave PAW DFT code. That relaxed the cell's atoms again at its volume, to 0.003 eV/Å, and found its force constants by perturbation theory, at 300 eV and Γ. They were interpolated to 4×4×4 wavevectors, with the long-ranged forces of the Born charges. A mode's diffusivity sums its couplings to the others by the heat flux, and we gave that sum's delta function a Gaussian's standard deviation of 0.31 meV, which is four spacings of the lower half of the modes. The modes have Bose–Einstein statistics, and the structure is frozen at every temperature. Anharmonicity, the long free paths of sound waves, any electrons' heat and a film's interfaces are left out.", "known_error": "It usually reads low, and it failed its check on changes. For about 35 chalcogenide glasses and films at room temperature, it gave a median of about 0.75 of the measured value, and 0.6 to 1.15 for eight in ten. Most bulk selenides read about 0.7, as did Ge₂Sb₂Te₅, the best-measured film, while one laboratory's films and two Te-rich glasses mostly read high. It followed the changes among bulk Ge–Ga–Se glasses, but among like tellurides it did worse than assuming none. Other temperatures are unchecked, and many such glasses soften or crystallise below 600 K.", "at_300_k_w_per_m_k": 0.149, "along_x_y_and_z_at_300_k_w_per_m_k": [0.146, 0.141, 0.16], "by_temperature_w_per_m_k": {"100 K": 0.138, "150 K": 0.145, "200 K": 0.147, "250 K": 0.148, "300 K": 0.149, "400 K": 0.15, "500 K": 0.15, "600 K": 0.15}}, "dielectric_response": {"method": "Perturbation theory in r²SCAN+rVV10 by our DFT code, on one shifted k-point, with the ions' part from the harmonic modes at Γ. One soft mode can dominate that part in a cell.", "known_error": "These weren't checked against measurements, and defect levels in a quenched cell's gap can inflate them. In 99 chalcogenide cells the electronic constant was a median 6% above that of a method in VASP, and the static one 9%. In this cell, the program warned that the k-points may be too few for this response.", "electronic_dielectric_constant": 14.7, "static_dielectric_constant": 33.1, "mean_born_charges_e": {"As": 2.02, "Sb": 3.64, "Se": -2.09, "Te": -0.73}}, "run_times": ["r²SCAN+rVV10 relaxation, perturbation theory with a field and Allen–Feldman sums in our DFT code (97 atoms): 1,056 s on 16 vCPUs (AMD EPYC)."]}